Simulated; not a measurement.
{"formula": "Cs2AgCdF6", "space_group": "I4/mmm", "property": "effective masses", "method": {"name": "r²SCAN without spin–orbit coupling or phonons, as the bare bands' conductivity masses, averaged over each edge's carriers at 300 K", "program": "The DFT code and BoltzTraP2 26.3.1"}, "notes": ["A carrier's mass is the harmonic mean over directions.", "The distance to the next band is the least at one k-point, among the states within 0.1 eV of the edge.", "The masses are averaged over magnetic domains.", "The moments are held in their order, which a real crystal may have lost at 300 K. Another order, even of nearly the same energy, can halve or double a heavy mass.", "Values are capped at 50 mₑ. A heavier mass is only rough, and the interpolation's noise can make it far too light.", "The remaining notes are on the crystal's structure and ground state.", "r²SCAN can choose the wrong magnetic order, or give one to a crystal that really has none."], "caution": "Some of these results are doubtful; see the notes after them.", "values": {"electron_mass_mₑ": 3.4, "electron_masses_by_direction_mₑ": {"in the ab plane": 2.3, "along c": "over 50"}, "electron_density_of_states_mass_mₑ": 6.8, "effective_density_of_conduction_states_at_300_K_per_cm3": 4.5e+20, "distance_to_the_next_conduction_band_of_its_spin_eV": 3.71, "hole_mass_mₑ": 1.3, "hole_masses_by_direction_mₑ": {"in the ab plane": 1.6, "along c": 1.0}, "hole_density_of_states_mass_mₑ": 1.6, "effective_density_of_valence_states_at_300_K_per_cm3": 4.9e+19, "distance_to_the_next_valence_band_of_its_spin_eV": 0.11}, "structure": {"cell": {"a": 6.2, "c": 9.403}, "sites": [["Cs", "4d", 0, 0.5, 0.25], ["Ag", "2a", 0, 0, 0], ["Cd", "2b", 0, 0, 0.5], ["F", "4e", 0, 0, 0.2713], ["F", "8h", 0.2414, 0.2414, 0]], "relaxed_in": "r²SCAN", "starting_structure": "a calculated one from the Alexandria database"}, "ground_state": {"method": "r²SCAN", "program": "dft", "energy_above_hull_meV_per_atom": 24, "magnetic_order": "antiferromagnetic"}, "notes_on_the_results": {"notes": ["Electrons: 2.26 mₑ in the ab plane and 270 along c, with a harmonic mean of 3.37. Their density-of-states mass, with all bands and valleys, is 6.83 mₑ. At the edge's own wavevector, the next band of its spin lies 4.89 eV higher. Among the states within 0.1 eV of the edge, that vertical distance falls to about 3.71 eV.", "The gap of these bands, 0.76 eV, is well under HSE06's, 2.39, so their edges may be other states than the real ones, or have other shapes.", "The magnetic cell is twice as large as the crystal's primitive cell. That folds the bands, so the next band can be the same one, brought from another wavevector.", "The remaining notes are on the crystal's structure and ground state.", "Without a U, the gap in r²SCAN of a compound with moments on an open d shell can be several times too narrow."], "on_the_method": {"known_error": "We have no test on magnets or on bands as narrow as its electrons', whose masses depend strongly on the functional, and whose real carriers often hop as small polarons."}}, "run_times": {"this_property": ["r²SCAN single point with band energies, 6 runs (20 atoms, 108 k-points, spin-polarised): from 18 s (bands at 1 k-point) to 95 s (bands at 320 k-points) on 16 vCPUs (Intel Xeon), summing to 5.2 min.", "BoltzTraP2, band interpolation and Boltzmann transport (20 atoms, 6 bands, 469 irreducible k-points): 3 s on 4 vCPUs (AMD EPYC).", "Together these used 83 vCPU-minutes."]}}